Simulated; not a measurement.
{"formula": "CsTlO2", "space_group": "R-3m", "property": "relaxed structure and formation energy", "method": {"name": "r²SCAN", "program": "our DFT code", "known_error": "On oxides and halides in our tests, it missed measured formation enthalpies by 0.07 eV per atom and volumes by 1% on average. Its competing phases and elements may have used any of our builds. Put on one zero, their energies agreed within 0.13 meV per atom in nine of ten, but about one magnetic run in fifty ended in another state."}, "notes": ["A learned potential took the relaxation's first steps, and DFT finished it. No distortion of lower symmetry was looked for, except any that an order of spins or orbitals brings, so the crystal may be unstable against one.", "The values with spin–orbit coupling rest on a further run, with no atom moved. All the others leave it out. In our tests on six compounds, our DFT code and VASP differed by 0.01 eV per atom on average in the coupling's effect on the formation energy.", "The hull is built from a list of measured and predicted phases of these elements, in the same method. Most of those were relaxed by a learned potential and then loosely by DFT, which in a few left the potential's cell as it was.", "Without spin–orbit coupling, which lowers free atoms of Tl, Pb, Bi and Po, the cohesive energy is too high.", "The formation energy is relative to bcc Cs, hcp Tl and O₂ molecules.", "The gap in r²SCAN is typically 20 to 30% too narrow, by our tests."], "values": {"formation_energy_eV_per_atom": -1.049, "energy_above_hull_meV_per_atom": 26, "cohesive_energy_eV_per_atom": 3.16, "band_gap_eV": 1.4, "gap_is_direct": false, "least_direct_gap_eV": 1.57, "density_g_per_cm3": 8.37, "volume_Å3_per_atom": 18.31, "magnetic_order": "none", "formation_energy_with_spin_orbit_eV_per_atom": -1.025, "band_gap_with_spin_orbit_eV": 1.4, "least_direct_gap_with_spin_orbit_eV": 1.52, "dimensions_of_bonding": 3, "is_polar": false, "nearest_neighbours_Å": {"Tl–O": 2.35, "Cs–O": 3.01}, "neighbours": {"Cs": "6 O at 3.01 Å", "Tl": "6 O at 2.35 Å [TlO₆ octahedron, angles 82 to 98°]", "O": "3 Tl at 2.35 Å and 3 Cs at 3.01 Å"}, "shortest_distances_of_other_pairs_Å": {"Cs–Cs": 3.55, "Tl–Tl": 3.55, "Cs–Tl": 3.93}, "lowest_mixture_of_other_formulas": [{"formula": "CsTl3O5", "space_group": "Pnma", "share_of_atoms": 0.562, "formation_energy_eV_per_atom": -0.939, "structure_is_from": "the Materials Project"}, {"formula": "Cs3TlO3", "space_group": "P2_1/c", "share_of_atoms": 0.438, "formation_energy_eV_per_atom": -1.216, "structure_is_from": "the Materials Project"}], "energy_above_that_mixture_meV_per_atom": 11}, "structure": {"cell": {"a": 3.551, "c": 20.112}, "sites": [["Cs", "3a", 0, 0, 0], ["Tl", "3b", 0, 0, 0.5], ["O", "6c", 0, 0, 0.2237]], "relaxed_in": "r²SCAN", "before_relaxation": {"source": "a calculated one from the Materials Cloud three-dimensional crystals database, as copied in the data set Massive Atomic Diversity", "space_group": "R-3m", "cell": {"a": 3.533, "c": 19.849}, "sites": [["Cs", "3a", 0, 0, 0], ["Tl", "3b", 0, 0, 0.5], ["O", "6c", 0, 0, 0.2249]]}}, "notes_on_the_results": {"notes": ["Through its 6 O, Tl shares edges with 6 Tl. That count leaves out Cs.", "The crystal lies 26 meV per atom above another structure of this formula, one from OQMD in space group C2/c. That structure has a formation energy of −1.075 eV per atom and 22.2 Å³ per atom, and is listed with 32 atoms in its primitive cell. On its own mesh of k-points, that structure's gap is 1.3 eV in r²SCAN.", "The relaxed crystal is itself among the listed phases, one built by analogy with a form of RbTlO₂.", "No moments survive from a start with parallel spins.", "The band gap is indirect, from the zone-boundary point k = (0.5, 0, 0.5) to Γ. The least direct gap lies at Γ. Here k is in the reciprocal axes of the conventional cell."]}, "run_times": {"relaxation_and_ground_state": ["Our DFT code, r²SCAN single point, 3 runs (4 atoms): from 6 s (578 k-points) to 9 s (196 k-points, spin-polarised) on 4 vCPUs (AMD EPYC), summing to 21 s.", "Our DFT code, r²SCAN relaxation (4 atoms, 196 k-points, 4 steps): 6 s on 4 vCPUs (AMD EPYC).", "Our DFT code, r²SCAN single point with band energies, 3 runs (4 atoms, 196 k-points): from 5 s (bands at 43 k-points) to 6 s (bands at 95 k-points) on 4 vCPUs (AMD EPYC), summing to 16 s.", "Our DFT code, r²SCAN+SOC single point with band energies (4 atoms, 100 k-points, bands at 9 k-points): 8 s on 4 vCPUs (AMD EPYC).", "Together these used 3.4 vCPU-minutes."]}}